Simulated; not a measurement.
{"formula": "TmAu2", "space_group": "I4/mmm", "property": "relaxed structure and ground state", "method": {"name": "MS2", "program": "VASP 6.6.1", "in_general": "The crystal is relaxed with density functional theory in VASP, a plane-wave PAW code, using MS2, a meta-GGA functional, with spin. DFT starts from a learned potential's guess (PET-MAD or PET-OMat) where that lies near the starting structure, and from the starting structure too where the guess goes far. A few collinear magnetic orders are tried wherever a moment survives, and the relaxation keeps the starting symmetry unless such an order lowers it. All this is at 0 K, for perfectly ordered crystals, without zero-point energy, spin–orbit coupling, a Hubbard U or long-range dispersion forces. VASP gives the energies, forces and stresses, and our own optimiser moves the atoms and the cell, with the stress corrected for the finite cutoff. In our tests, runs on one structure settled in states up to 0.17 eV per atom apart, and volumes were up to 8% too small.", "caveats": ["Holding 4f in the core can leave false steps in formation energy against La and Lu, which keep it in the valence. We haven't measured them in MS2. A frozen 4f shell overstates the lanthanides' contraction. In our r²SCAN tests against measured cells, insulators' volumes were typically 2% too large with Pr or Nd and 1 to 2% too small with Dy to Tm, against 0.5% too large with Y, La or Lu.", "Our PAW files hold the 4f electrons of Tm in the core, as those of a trivalent ion, so its 4f moments and levels are left out unless a method treats that shell by name."]}, "notes": ["Tm is calculated as trivalent, with its 4f electrons held in the core, so their moment and levels are left out.", "Holding 4f in the core can leave false steps in formation energy against La and Lu, which keep it in the valence. We haven't measured them in MS2. A frozen 4f shell overstates the lanthanides' contraction. In our r²SCAN tests against measured cells, insulators' volumes were typically 2% too large with Pr or Nd and 1 to 2% too small with Dy to Tm, against 0.5% too large with Y, La or Lu."], "structure": {"cell": {"a": 3.63, "c": 8.85}, "sites": [["Tm", "2a", 0, 0, 0], ["Au", "4e", 0, 0, 0.3342]], "relaxed_in": "MS2", "starting_structure": "a measured one from the Crystallography Open Database", "before_relaxation": {"space_group": "I4/mmm", "cell": {"a": 3.644, "c": 8.896}, "sites": [["Tm", "2a", 0, 0, 0], ["Au", "4e", 0, 0, 0.333]]}}, "values": {"volume_Å3_per_atom": 19.44, "density_g_per_cm3": 16.03, "formation_energy_eV_per_atom": -0.879, "band_gap_eV": 0.0, "magnetic_order_without_4f_moments": "none"}, "measured": ["Measured at an unlisted temperature: a = 3.644 Å and c = 8.896 Å (Atoji, The Journal of Chemical Physics, 1970; COD 1510472). The relaxed volume is 1.3% smaller. In the measured cell, the relaxed fractional coordinates put every atom within 0.02 Å of its measured place."], "notes_on_the_results": {"notes": ["Relaxed TmAu₂: space group I4/mmm, 3 atoms in the primitive cell, 19.44 Å³ per atom, 16.03 g/cm³", "Neighbours: Tm has 10 Au at 2.96 Å and 4 Tm at 3.63 Å. Au has 5 Au (1 at 2.93 and 4 at 2.97 Å) and 5 Tm at 2.96 Å.", "Formation energy: −0.879 eV per atom, from hcp Tm (space group P6_3/mmc) and fcc Au (space group Fm-3m).", "Magnetism: no moments. No lower state came from starting with parallel spins. Tm's 4f moment is left out, since its 4f electrons are held in the core.", "Band gap (MS2): none, so it is a metal. The density of states at the Fermi level, averaged over about 0.1 eV, is 0.32 per eV per atom."]}, "run_times": {"this_calculation": ["VASP, MS2 single point, 3 runs (3 atoms, light settings): from 22 s (75 k-points, spin-polarised) to 56 s (400 k-points, spin-polarised) on 4 vCPUs, summing to 1.8 min.", "The learned potential PET-OMat, finite-difference Hessian to precondition DFT's relaxation, 2 runs (3 atoms): 7 to 10 s each on 4 vCPUs (AMD EPYC).", "VASP, MS2 relaxation (3 atoms, 400 k-points, 4 steps): 1.9 min on 4 vCPUs (Intel Xeon).", "VASP, MS2 relaxation (3 atoms, 1,944 k-points, 3 steps): 2.2 min on 16 vCPUs (AMD EPYC).", "VASP, MS2 single point with band energies (3 atoms, 864 k-points, bands at 184 k-points): 2.0 min on 4 vCPUs (Intel Xeon).", "Together these used 59 vCPU-minutes."]}}